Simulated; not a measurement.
{"material": "amorphous Ag₅Se₇₀Te₂₅", "nominal_atomic_percent": {"Ag": 5.0, "Se": 70.0, "Te": 25.0}, "how_its_cells_were_made": "The learned potential PET-MAD-S 1.6 cooled 6 melts of about 100 atoms (starting temperature 700 to 800 K) at 5.5 to 6 K/ps, under 1 GPa and with its pressure corrected to DFT's, to 45% of their starting temperature, and then to 300 K in a few ps. VASP, in r²SCAN+rVV10 without spin, then relaxed each glass's atoms and volume at 0 K. The melts were cooled under a load, which was chosen to bring six trial glasses near their measured densities. So fast a quench leaves more disorder than a real glass has, and the composition may really crystallise or unmix.", "cell": "Number 5 of 5. One cell's values scatter about the glass's.", "atoms_in_the_cell": {"Ag": 6, "Se": 71, "Te": 25}, "structure": {"method": "A learned potential's quench, last relaxed in r²SCAN+rVV10 by our DFT code.", "cubic_cell_side_angstrom": 14.688, "positions_angstrom": {"Ag": [[12.31, 13.29, 10.15], [2.25, 2.97, 11.12], [0.07, 14.42, 7.7], [0.76, 11.92, 13.92], [9.45, 13.47, 10.77], [6.01, 11.99, 13.67]], "Se": [[7.24, 14.21, 4.39], [11.04, 4.93, 10.48], [11.64, 4.25, 8.24], [0.35, 14.53, 3.71], [3.62, 1.69, 2.16], [2.51, 4.82, 7.19], [4.22, 3.21, 3.92], [12.57, 6.62, 11.07], [3.2, 11.95, 5.61], [10.83, 2.68, 4.73], [4.46, 6.37, 0.38], [9.27, 0.0, 13.16], [2.58, 6.05, 13.68], [1.25, 8.3, 4.92], [10.95, 1.41, 2.81], [9.69, 10.4, 9.2], [0.26, 14.56, 13.48], [14.58, 8.06, 13.98], [1.48, 12.12, 8.55], [10.27, 1.92, 12.22], [5.74, 14.62, 14.15], [9.29, 0.59, 8.88], [8.34, 11.05, 2.54], [12.45, 10.75, 2.12], [6.91, 7.41, 7.45], [7.26, 1.89, 4.36], [9.58, 12.84, 6.57], [3.74, 10.73, 1.82], [8.94, 2.48, 10.4], [7.06, 0.43, 7.95], [5.31, 5.94, 11.75], [5.79, 6.49, 5.59], [13.44, 0.9, 9.85], [0.28, 8.86, 8.4], [3.57, 14.36, 3.33], [9.42, 9.01, 2.57], [6.75, 0.68, 12.09], [12.42, 9.96, 4.36], [3.6, 8.96, 10.01], [7.68, 7.37, 2.25], [13.81, 9.52, 10.28], [13.61, 3.28, 12.78], [5.71, 13.51, 2.77], [9.78, 4.76, 6.98], [0.03, 2.15, 4.11], [2.48, 3.68, 13.84], [13.79, 14.08, 1.76], [11.59, 2.92, 1.05], [12.48, 9.04, 13.74], [8.5, 9.23, 13.97], [11.92, 6.73, 1.76], [11.8, 13.0, 2.33], [7.88, 2.38, 2.14], [14.29, 6.68, 5.43], [1.36, 10.86, 1.66], [3.11, 9.4, 12.29], [4.92, 12.96, 6.97], [12.92, 11.36, 13.56], [11.67, 12.26, 7.53], [3.76, 6.71, 2.61], [1.99, 7.44, 9.29], [10.19, 8.13, 9.27], [2.61, 4.87, 3.46], [2.36, 0.91, 7.29], [6.15, 3.81, 1.15], [10.33, 6.8, 5.74], [4.61, 1.37, 10.99], [7.5, 5.89, 4.08], [13.22, 13.19, 6.0], [3.39, 0.07, 13.79], [8.51, 11.44, 14.66]], "Te": [[8.54, 10.74, 5.57], [6.76, 12.43, 10.73], [0.19, 11.96, 10.7], [0.49, 8.38, 1.77], [3.98, 12.76, 9.48], [14.65, 5.1, 11.37], [6.77, 9.64, 10.63], [5.68, 2.45, 8.91], [7.66, 5.97, 10.76], [14.56, 10.79, 5.41], [0.21, 3.43, 0.32], [8.94, 5.81, 13.26], [10.9, 11.27, 11.32], [13.77, 5.63, 3.15], [4.09, 9.98, 4.23], [11.92, 7.84, 7.35], [3.87, 4.87, 9.83], [13.08, 2.23, 6.01], [0.93, 0.45, 11.12], [1.26, 2.94, 8.14], [10.08, 4.92, 1.66], [6.46, 9.94, 7.31], [3.33, 12.09, 12.79], [7.48, 3.49, 13.74], [5.91, 9.19, 13.24]]}}, "density": {"method": "The volume that VASP's r²SCAN+rVV10 gave after the learned potential's quench.", "known_error": "It was about 4% under the measured density in 32 chalcogenide glasses and films.", "g_per_cm3": 4.95}, "thermal_conductivity": {"method": "Calculated by the harmonic theory of Allen and Feldman, in r²SCAN+rVV10 without spin, by our plane-wave PAW DFT code. That relaxed the cell's atoms again at its volume, to 0.003 eV/Å, and found its force constants by perturbation theory, at 420 eV and Γ. They were interpolated to 4×4×4 wavevectors. The long-ranged forces of the Born charges are left out in this cell, where the filled and empty levels at that k-point, which may be a defect's, lie within 0.5 eV, and the levels there are smeared by 0.05 eV. A mode's diffusivity sums its couplings to the others by the heat flux, and we gave that sum's delta function a Gaussian's standard deviation of 0.3 meV, which is four spacings of the lower half of the modes. The modes have Bose–Einstein statistics, and the structure is frozen at every temperature. Anharmonicity, the long free paths of sound waves, any electrons' heat and a film's interfaces are left out.", "known_error": "It usually reads low, and it failed its check on changes. For about 35 chalcogenide glasses and films at room temperature, it gave a median of about 0.75 of the measured value, and 0.6 to 1.15 for eight in ten. Most bulk selenides read about 0.7, as did Ge₂Sb₂Te₅, the best-measured film, while one laboratory's films and two Te-rich glasses mostly read high. It followed the changes among bulk Ge–Ga–Se glasses, but among like tellurides it did worse than assuming none. Other temperatures are unchecked, and many such glasses soften or crystallise below 600 K.", "at_300_k_w_per_m_k": 0.132, "along_x_y_and_z_at_300_k_w_per_m_k": [0.135, 0.132, 0.129], "by_temperature_w_per_m_k": {"100 K": 0.124, "150 K": 0.129, "200 K": 0.131, "250 K": 0.132, "300 K": 0.132, "400 K": 0.133, "500 K": 0.133, "600 K": 0.133}}, "notes_on_the_results": {"remarks": ["One melt gave no relaxation. The relaxation stalled."]}, "run_times": ["r²SCAN+rVV10 relaxation, perturbation theory and Allen–Feldman sums in our DFT code (102 atoms): 4,446 s on 16 vCPUs (AMD EPYC)."]}